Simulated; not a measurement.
{"formula": "TlMnIn2O6", "space_group": "P1", "property": "refractive index and optical absorption", "method": {"name": "r²SCAN+U by independent particles, moved to HSE06's gap, without excitons, local fields, phonons or spin–orbit coupling", "program": "dft", "known_error": "We have no test on magnets, and in our tests on 54 other crystals with direct gaps over 1.2 eV, it missed the refractive index measured below the gap by 3% on average."}, "notes": ["HSE06 can hold up moments and open a false gap in a compound that is really a metal, as many with one d electron or a mixed valence are.", "The onsets share the error of HSE06's gap. In our tests on 44 magnetic insulators of 3d metals, HSE06 missed the measured gap, mostly an edge of absorption, by 0.7 eV on average, and was usually too wide.", "The remaining notes are on the crystal's structure and ground state.", "In our tests on oxides, the gap in r²SCAN with a U missed measured ones by 0.5 eV on average, and was about as often too wide as too narrow.", "r²SCAN+U can choose the wrong magnetic order, or give one to a crystal that really has none."], "caution": "Some of these results are doubtful; see the notes after them.", "structure": {"cell": {"a": 5.431, "b": 5.438, "c": 5.714, "alpha": 61.94, "beta": 63.63, "gamma": 61.63}, "sites": [["Tl", "1a", 0, 0, 0], ["Mn", "1a", 0.4813, 0.481, 0.5485], ["In", "1a", 0.2786, 0.2683, 0.1794], ["In", "1a", 0.7839, 0.7836, 0.6481], ["O", "1a", 0.0778, 0.6625, 0.8617], ["O", "1a", 0.2121, 0.5647, 0.3632], ["O", "1a", 0.4069, 0.1079, 0.8185], ["O", "1a", 0.5665, 0.8497, 0.3615], ["O", "1a", 0.6592, 0.4031, 0.827], ["O", "1a", 0.8831, 0.1789, 0.3385]], "relaxed_in": "r²SCAN+U (U = 1.7 eV on Mn)", "starting_structure": "a calculated one from the Alexandria database"}, "values": {"refractive_index_at_long_wavelengths": 2.24, "electronic_permittivity": 5.0, "refractive_index_at_589_nm": 2.39, "refractive_index_at_589_nm_by_polarisation": {"at 43° from a": 2.34, "at 59° from b": 2.36, "at 27° from c": 2.47}, "birefringence_at_long_wavelengths": 0.113, "birefringence_at_589_nm": 0.131, "abbe_number": null, "onset_of_direct_absorption_at_1_per_μm_eV": 2.44, "onset_above_band_gap_eV": 0.86, "onset_of_direct_absorption_at_10_per_μm_eV": 2.59, "direct_absorption_at_589_nm_per_μm": 0.45, "efficiency_of_an_ideal_solar_cell_0.5_μm_thick_by_direct_absorption_percent": 14.2}, "ground_state": {"method": "r²SCAN+U", "program": "dft", "energy_above_hull_meV_per_atom": 69, "magnetic_order": "antiferromagnetic"}, "notes_on_the_results": {"notes": ["Every transition is moved up by 1.02 eV, which makes the least direct gap 1.58 eV, as in HSE06. That is also its band gap.", "The transition across r²SCAN+U's least direct gap is forbidden or nearly so: its Kane energy 2|p|²/m is under 0.01 eV. The first transition at that point whose mean Kane energy is 1 eV or more lies 1.55 eV higher.", "Direct absorption that is under 1 per μm, but can still matter in a thick piece, begins at the least direct gap of 1.58 eV.", "Some polarisation reaches 1 per μm at 1.90 eV, and at 2.55 eV all of them do, a spread of 0.65 eV. The first polarisation lies at 58° from c and the last at 29° from b, 80° apart.", "Up to 9 eV, the mean ε₂, smoothed by 0.1 eV, has peaks of 1.2 at 2.6 eV, 4.3 at 4.9 eV and 3.6 at 8.0 eV.", "Light of 589 nm lies above the direct gap, so the index there is the real part of a complex one, which we haven't tested and which can change fast with the wavelength. The mean index rises by 0.3003 from 656 to 486 nm, for an Abbe number of 4.6, which doesn't count, since the crystal absorbs at or near those wavelengths.", "Sunlight (AM1.5G) offers 26.2 mA/cm² above the band gap of 1.58 eV, of which a film 500 nm thick on a mirror, with no reflection at its front, absorbs 12.2. With only the radiative loss of a perfect absorber with that gap, a film's efficiency would be 14.2%. That is as uncertain as the absorption near the edge.", "The shift exceeds the gap that it corrects, so the strength of the absorption near the edge is uncertain. Where that absorption is strong, the index is uncertain too, even at long wavelengths. In a magnet one shift for all transitions is crude, and those within an ion's own shell, which colour many such crystals, are missing. If p, d or f levels of Tl form a band edge, spin–orbit coupling mixes them, which can brighten a weak or forbidden transition, though not one that parity forbids, and can shrink the spread between polarisations."]}, "run_times": {"this_property": ["HSE06 single point (20 atoms, 32 k-points, spin-polarised): 56 s on 16 vCPUs (Intel Xeon).", "r²SCAN+U single point with independent-particle optics (20 atoms, 196 k-points, 157 bands, k·p interpolation between the k-points, spin-polarised): 1.8 min on 16 vCPUs (AMD EPYC).", "r²SCAN+U single point with independent-particle optics (20 atoms, 196 k-points, 1 k-point for the optics, 36 empty bands, spin-polarised): 40 s on 16 vCPUs (AMD EPYC).", "Together these used 54 vCPU-minutes."]}}